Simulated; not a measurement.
{"formula": "YMgZn", "space_group": "P-62m", "property": "surface energy and work function", "of": {"face": "(1 0 -1 0)", "terminations": ["Zn, with Y at 0.53 Å beneath it as cut", "Mg, with YMgZn at 1.61 Å beneath it as cut"]}, "method": {"name": "r²SCAN on a slab", "program": "dft", "known_error": "In our r²SCAN tests, work functions were 0.2 eV too low on average and up to 0.7 (37 faces of 16 crystals), and five elements' mean surface energies within 21% of measurement; compounds' are untested."}, "notes": ["The surface stress is rough: in our test on one face of a metal, it went from 0.8 to 1.9 N/m with the mesh and the thickness.", "The cut breaks 19.4 Y–Mg (3.29 to 3.41 Å), 9.7 Mg–Zn (2.92 Å) and 9.7 Y–Zn (3.07 to 3.14 Å) bonds per nm², for the two new faces together.", "The slab's two sides differ, so its energy and stress are their means, and any pair of numbers is in the order of the terminations.", "The slab is bare and stoichiometric. A learned potential (PET-OMat) chose its cut and starting positions, from which r²SCAN relaxed it, with its middle held. A reconstruction may have been missed, and no other thickness was tried."], "structure": {"cell": {"a": 7.584, "c": 4.088}, "sites": [["Y", "3f", 0.4134, 0, 0], ["Mg", "3g", 0.7541, 0, 0.5], ["Zn", "1a", 0, 0, 0], ["Zn", "2d", "1/3", "2/3", 0.5]], "relaxed_in": "r²SCAN", "starting_structure": "a calculated one from the Materials Project", "slab": {"atoms": 18, "thickness_A": 13.1, "surface_cell": {"a": 4.09, "b": 7.58, "gamma": 90.0}}}, "values": {"mean_surface_energy_J_per_m2": 1.25, "work_function_eV": [3.69, 3.49], "mean_tensile_surface_stress_averaged_over_directions_N_per_m": 0.6, "outer_atoms_move_out_from_slab_middle_A": [{"Zn": -0.16}, {"Mg": -0.12}]}, "ground_state": {"method": "r²SCAN", "program": "dft", "energy_above_hull_meV_per_atom": 0, "magnetic_order": "none"}, "notes_on_the_results": {"notes": ["Another cut of this face gives 1.27 J/m², as the mean of its two sides.", "Another cut of this face gives 1.33 J/m²."]}, "run_times": {"this_property": ["The learned potential PET-OMat, first guess at the structure, which DFT may not use (9 atoms): 9 s on 4 vCPUs (Intel Xeon).", "The learned potential PET-OMat, screening and relaxations of candidate slabs, 4 runs (at most 112 atoms): from 22 s (1 face) to 2.5 min (10 faces) on 16 vCPUs, summing to 4.5 min.", "r²SCAN relaxation in a fixed cell, 6 runs (cell with vacuum): from 25 s (18 atoms, 45 k-points, 3 steps) to 2.8 min (54 atoms, 18 k-points, 4 steps) on 16 vCPUs (AMD EPYC), summing to 5.4 min.", "r²SCAN single point, 7 runs: from 29 s (27 atoms, 64 k-points, cell with vacuum) to 2.8 min (54 atoms, 42 k-points, cell with vacuum) on 16 vCPUs (AMD EPYC), summing to 7.1 min.", "r²SCAN single point, 3 runs (9 atoms): from 34 s (1,024 k-points) to 2.0 min (1,260 k-points) on 4 vCPUs (AMD EPYC), summing to 4.4 min.", "Together these used 4.8 vCPU-hours.", "These runs were for 6 cuts of its faces together."]}}